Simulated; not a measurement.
{"formula": "RbScInTe3", "space_group": "P2_1/m", "property": "relaxed structure and formation energy", "method": {"name": "r²SCAN+rVV10", "program": "dft"}, "notes": ["A learned potential took the relaxation's first steps, and DFT finished it. No distortion of lower symmetry was looked for, except any that an order of spins or orbitals brings, so the crystal may be unstable against one.", "The values with spin–orbit coupling rest on a further run, with no atom moved. All the others leave it out.", "The hull is built from a list of measured and predicted phases of these elements, in the same method. Most of those were relaxed by a learned potential and then loosely by DFT, which in a few left the potential's cell as it was.", "In our tests the cohesive energies of 22 transition metals missed by 0.4 eV per atom on average, and a compound carries its elements' errors in proportion.", "The states at the Fermi level are averaged over about 0.1 eV.", "A label such as Te1 counts that element's sites, in the structure's order.", "The formation energy is relative to bcc Rb, hcp Sc (ferromagnetic in r²SCAN+rVV10, unlike the real metal; the moments lower that metal by about 40 meV per Sc atom), fcc In and trigonal Te.", "Our list of phases has no other structure of this formula, so none was compared."], "values": {"formation_energy_eV_per_atom": -1.075, "energy_above_hull_meV_per_atom": 60, "cohesive_energy_eV_per_atom": 3.61, "band_gap_eV": 0.0, "states_at_fermi_level_per_eV_per_atom": 0.34, "unenhanced_sommerfeld_coefficient_mJ_per_K2_per_mol_of_atoms": 0.8, "density_g_per_cm3": 5.0, "volume_Å3_per_atom": 34.74, "magnetic_order": "none", "formation_energy_with_spin_orbit_eV_per_atom": -1.072, "band_gap_with_spin_orbit_eV": 0.0, "states_at_fermi_level_with_spin_orbit_per_eV_per_atom": 0.25, "dimensions_of_bonding": 3, "is_polar": false, "nearest_neighbours_Å": {"In–Te": 2.83, "Sc–Te": 2.9, "Rb–Te": 3.59}, "neighbours": {"Rb": "7 Te at 3.59 to 3.88 Å and 1 In at 3.76 Å", "Sc": "6 Te at 2.90 to 2.98 Å [ScTe₆ octahedron, angles 87 to 96°]", "In": "3 Te (1 at 2.83 and 2 at 2.92 Å) and 2 In at 3.13 Å [InTe₃, with angles of 91 and 100°]", "Te1": "1 In at 2.83 Å, 2 Sc at 2.96 Å and 2 Rb at 3.72 Å", "Te2": "3 Sc (1 at 2.90 and 2 at 2.91 Å) and 2 Rb at 3.59 Å", "Te3": "2 In at 2.92 Å, 1 Sc at 2.98 Å and 3 Rb (1 at 3.85 and 2 at 3.88 Å)"}, "shortest_distances_of_other_pairs_Å": {"Sc–In": 3.82}, "lowest_mixture_of_other_formulas": [{"formula": "RbSc3Te5", "space_group": "C2/m", "share_of_atoms": 0.5, "formation_energy_eV_per_atom": -1.473, "structure_is_by_analogy": true}, {"formula": "RbInTe2", "space_group": "I4/mcm", "share_of_atoms": 0.444, "formation_energy_eV_per_atom": -0.895, "structure_is_from": "the Materials Project"}, {"formula": "In", "share_of_atoms": 0.056}], "energy_above_that_mixture_meV_per_atom": 60}, "structure": {"cell": {"a": 9.318, "b": 4.167, "c": 11.36, "beta": 109.07}, "sites": [["Rb", "2e", 0.2193, 0.25, 0.2759], ["Sc", "2e", 0.6346, 0.25, 0.152], ["In", "2e", 0.1227, 0.25, 0.5725], ["Te", "2e", 0.1311, 0.25, 0.8234], ["Te", "2e", 0.5945, 0.25, 0.8877], ["Te", "2e", 0.6547, 0.25, 0.4192]], "relaxed_in": "r²SCAN+rVV10", "before_relaxation": {"source": "a calculated one from the Alexandria database", "space_group": "P2_1/m", "cell": {"a": 9.525, "b": 4.183, "c": 11.666, "beta": 109.98}, "sites": [["Rb", "2e", 0.2216, 0.25, 0.2755], ["Sc", "2e", 0.6328, 0.25, 0.152], ["In", "2e", 0.1233, 0.25, 0.5733], ["Te", "2e", 0.1359, 0.25, 0.8221], ["Te", "2e", 0.5962, 0.25, 0.8925], ["Te", "2e", 0.6529, 0.25, 0.4127]]}}, "notes_on_the_results": {"notes": ["Through its 6 Te, Sc shares edges with 4 Sc and 2 In. Through its 3 Te, In shares edges with 2 Sc, and corners with 2 In (In–Te–In 91°). That count leaves out Rb.", "No lower state came from starting with parallel spins."], "on_the_method": {"known_error": "On compounds with a large volume per atom in our tests, it missed measured formation enthalpies by 0.06 eV per atom and volumes by 1.7% on average. Its competing phases and elements may have used any of our builds. Put on one zero, their energies agreed within 0.13 meV per atom in nine of ten, but about one magnetic run in fifty ended in another state."}}, "run_times": {"relaxation_and_ground_state": ["The learned potential PET-MAD, first guess at the structure, which DFT may not use (12 atoms): 16 s on 4 vCPUs (AMD EPYC).", "r²SCAN+rVV10 single point, 2 runs (12 atoms): 20 s (72 k-points, light settings) and 38 s (30 k-points, spin-polarised) on 4 vCPUs (Intel Xeon).", "r²SCAN+rVV10 single point, 3 runs (12 atoms): from 12 s (72 k-points, spin-polarised, light settings) to 20 s (216 k-points) on 16 vCPUs, summing to 49 s.", "r²SCAN+rVV10 relaxation (12 atoms, 96 k-points, 9 steps): 37 s on 16 vCPUs (Intel Xeon).", "r²SCAN+rVV10 single point with band energies (12 atoms, 120 k-points, bands at 164 k-points): 19 s on 16 vCPUs (Intel Xeon).", "r²SCAN+rVV10 single point with density of states (12 atoms, 48 k-points, 384-point k-mesh for the density of states): 15 s on 16 vCPUs (Intel Xeon).", "r²SCAN+rVV10+SOC single point with density of states (12 atoms, 48 k-points, 384-point k-mesh for the density of states): 60 s on 16 vCPUs (Intel Xeon).", "Together these used 53 vCPU-minutes."]}}